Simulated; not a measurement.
{"step": "CH2C(C)CH* → CH2CC* + CH*", "face": "Ru(10-11)", "about": "Part of a network of reactions for the thermal atomic layer deposition of Ru on itself. The slab was cut from the crystal at rev-vdW-DF2's lattice (a = 2.711, c = 4.276 Å), and is 6.5 Å thick, with its lowest 50% of atoms held. In rev-vdW-DF2 its surface energy is 10% above that of the lowest face that was tried, (0001). In rev-vdW-DF2's tests of this slab with Cl, CO and an adatom, a finer k-mesh than the energies' moved an energy of adsorption by up to 0.02 eV (1.0%), a wider cell (where the site was the same) by 0.008 eV (0.4%), and more held layers by 0.09 eV (4.8%), where the percentages are of those energies' mean size.", "method": "Plane-wave PAW DFT in our DFT code. rev-vdW-DF2 made the structures and vibrations, from starts that learned potentials proposed, and r²SCAN+rVV10, optB88-vdW and RPBE are single points on those structures. optB88-vdW is close kin to rev-vdW-DF2, so their agreement shows little, and RPBE has no dispersion, so it binds large fragments too weakly. A star marks what is adsorbed. Each fragment is alone in its cell on a clean face, where a film that grows is crowded and rough. Energies are electronic, with no zero-point energy unless they say so. The slab is Ru56, with its lowest 28 atoms held, in a cell of 0.93 nm² by 22.5 Å, with a dipole correction. Its k-mesh is 2×2 shifted for structures and 3×3 for energies, which are extrapolated from a Gaussian smearing of 0.2 eV. Each energy had a search for lower electronic states. rev-vdW-DF2's also tested for a magnet, and the other methods have spin only where it found one. Wavenumbers are with the slab held still, so by the reduced mass the stretch of a bond to one of its atoms is too low, by up to about half where that atom is much the lighter. Reactants and products are each at their lowest found, and apart, from runs that aren't among those timed here. Atoms count as bonded within 1.22 times the sum of their covalent radii plus 0.1 Å, and hollows of different stacking aren't told apart.", "search": "The learned potential PET-MAD began 18 scans and 40 guesses with the bonds half made, and refined the lowest, which it also tried at 24 other places. Another learned potential climbed from 32 copies of the lowest tops. DFT tried 3 of the lowest paths, and a lower one may exist. Moves between sites and conformers are taken to be faster than the step. One calculator jumped between all these structures, which is the likely cause of any warning on its trajectory's energy.", "known_errors": ["Against 15 barriers of small molecules on Ru, Rh, Ir and NiAl, derived from measurements (three are those of functionals that match molecular beams, one of them RPBE), the mean absolute error was 0.41 eV (46% of the mean size) in rev-vdW-DF2, 0.50 (55%) in r²SCAN+rVV10, 0.35 (39%) in optB88-vdW and 0.16 (18%) in RPBE. On average rev-vdW-DF2 put the 7 from the gas 0.56 eV (77%) too low, the 5 splittings on the surface 0.29 eV (31%) too low and the 3 recombinations 0.28 eV (22%) too high. In rev-vdW-DF2, 29 differences between them of over 0.2 eV (0.87 on average) were 58% off, and 86% had the right sign. So rev-vdW-DF2 missed our pass mark (0.2 eV and 25%, with differences under 50% off and 85% right in sign). RPBE met it. Trends between faces are barely tested. No measured case had a halogen, a precursor or a large ligand, or was on Mo or a silicide.", "A random 162 steps were searched again on PET-MAD alone, about three times as hard and from another seed. In rev-vdW-DF2 its top was over 0.1 eV lower (about 14% of a typical barrier) in 24, and that much higher in 11. Only 10 of the lower ones were converged saddles that lead to the products, and those were at most 0.5 eV lower.", "As a test of the program alone, VASP made r²SCAN+rVV10 single points on the same structures for 1099 steps of smaller fragments without spin. Its barriers differed from our DFT code's by a mean 0.004 eV (0.6% of their mean size), and by at most 0.03."], "outcome": "The top is a saddle that was converged on DFT's forces, with a negative curvature along its mode. DFT relaxations from its two sides gave the structures before and after it. Those could stop at 0.05 eV/Å, so either may be a shelf and no true minimum.", "top_above_the_reactants_eV": {"rev-vdW-DF2": 0.66, "r²SCAN+rVV10": 0.67, "optB88-vdW": 0.68, "RPBE": 0.67, "range": "0.02 eV, 3% of their mean size (0.02 eV without RPBE)"}, "reaction_energy_eV": {"rev-vdW-DF2": -0.83, "r²SCAN+rVV10": -0.95, "optB88-vdW": -0.82, "RPBE": -0.86, "range": "0.13 eV, 15% of their mean size (0.13 eV without RPBE)", "signs": "agree"}, "rates": {"about": "By transition-state theory, at kT/h over the highest in free energy of the top and the two sides, with no tunnelling, diffusion or count of equivalent paths. Where two fragments meet, a constant is per site, and is to be multiplied by both coverages. The adsorbate's atoms vibrate harmonically on a rigid slab, with imaginary modes and those under 50 cm⁻¹ raised to that, which understates the entropy of what is loosely bound.", "°C": [200, 300, 400], "forward": {"rev-vdW-DF2_zero_point_change_to_the_top_eV": -0.07, "rev-vdW-DF2_prefactor_over_the_top_at_300_°C_per_s": "1.1e+13", "log10_rate_constant_per_s": {"rev-vdW-DF2": [6.6, 7.8, 8.6], "r²SCAN+rVV10": [6.5, 7.7, 8.6], "optB88-vdW": [6.4, 7.6, 8.5], "RPBE": [6.5, 7.7, 8.5], "range": [0.2, 0.2, 0.1], "range_without_RPBE": [0.2, 0.2, 0.1]}}, "backward": {"rev-vdW-DF2_zero_point_change_to_the_top_eV": -0.01, "rev-vdW-DF2_prefactor_over_the_top_at_300_°C_per_s": "6.4e+12", "log10_rate_constant_per_s": {"rev-vdW-DF2": [-3.0, -0.2, 1.7], "r²SCAN+rVV10": [-4.3, -1.3, 0.8], "optB88-vdW": [-3.2, -0.3, 1.6], "RPBE": [-3.4, -0.6, 1.4], "range": [1.3, 1.1, 0.9], "range_without_RPBE": [1.3, 1.1, 0.9]}}}, "in_rev-vdW-DF2": {"apart": {"CH2C(C)CH*": "C to 4 Ru; C to 1 Ru (×2); C to 2 Ru", "CH*": "C to 4 Ru", "CH2CC*": "C to 4 Ru; C to 2 Ru; C to 1 Ru"}, "along_the_path": {"before": {"eV_against_the_top_on_the_structures_mesh": -0.67, "parting_C2–C3_Å": 1.5, "bonded": "C to 4 Ru; C to 1 Ru (×2); C to 2 Ru"}, "top": {"eV_against_the_top_on_the_structures_mesh": 0.0, "parting_C2–C3_Å": 1.98, "bonded": "C to 4 Ru; C to 2 Ru; C to 3 Ru; C to 1 Ru"}, "after": {"eV_against_the_top_on_the_structures_mesh": -0.41, "parting_C2–C3_Å": 2.59, "bonded": "C to 3 Ru (×2); C to 2 Ru; C to 1 Ru"}}, "at_the_top": {"bonds_to_the_slab_Å": {"C1–Ru(s)": [2.0, 2.08, 2.28, 2.4], "C2–Ru(s)": [2.17, 2.27], "C3–Ru(s)": [2.02, 2.06, 2.17], "C5–Ru(s)": [2.22]}, "own_bonds_Å": {"C1–C2": 1.4, "C3–H4": 1.1, "C2–C5": 1.43, "C5–H6": 1.09, "C5–H7": 1.09}, "bader_charge_e": -1.1, "bader_charges_e": {"C1": -0.48, "C2": -0.2, "C3": -0.51, "H4": 0.09, "C5": -0.1, "H6": 0.06, "H7": 0.05}, "work_function_eV": {"clean": 5.2, "with_it": 4.72}, "d_band_centre_of_the_bonded_atoms_when_clean_eV": -1.38, "largest_move_of_a_slab_atom_Å": 0.13, "wavenumbers_cm-1": "381i 193 245 269 341 370 397 473 493 599 667 700 831 893 1000 1035 1339 1405 3004 3010 3093", "structure_Å": "C1 0.00 0.00 0.92; C2 1.26 -0.15 1.50; C3 2.77 1.13 1.35; H4 2.83 1.37 2.42; C5 1.81 -1.36 2.02; H6 1.12 -2.04 2.53; H7 2.83 -1.34 2.43; Ru(s) 1.47 1.30 -0.24; Ru(s) 1.53 -1.50 -0.18; Ru(s) -1.21 1.33 0.04; Ru(s) -1.19 -1.47 0.05; Ru(s) 3.66 2.64 0.07; Ru(s) 3.78 -0.04 0.05"}}, "run_times": ["a search for a fragment's poses with the learned potential PET-MAD (63 atoms): 309 s on 16 vCPUs (Intel Xeon).", "a search for a step's saddles with the learned potential PET-MAD (63 atoms): 433 s on 16 vCPUs (AMD EPYC).", "rev-vdW-DF2 search for a saddle and its ends in our DFT code, with the learned potential PET-MAD choosing the steps (63 atoms): 413 s on 16 vCPUs (AMD EPYC).", "rev-vdW-DF2 relaxation of a slab in our DFT code (56 atoms): 27 s on 16 vCPUs (AMD EPYC).", "rev-vdW-DF2 single point on a slab in our DFT code, with a search for lower electronic states, 3 runs (56 to 63 atoms): 19 to 318 s each on 16 vCPUs (AMD EPYC, Intel Xeon).", "r²SCAN+rVV10 single point on a slab in our DFT code, with a search for lower electronic states, 2 runs (56 to 63 atoms): 133 to 134 s each on 16 vCPUs (AMD EPYC).", "optB88-vdW single point on a slab in our DFT code, with a search for lower electronic states, 2 runs (56 to 63 atoms): 45 to 51 s each on 16 vCPUs (AMD EPYC).", "RPBE single point on a slab in our DFT code, with a search for lower electronic states, 2 runs (56 to 63 atoms): 65 to 78 s each on 16 vCPUs (Intel Xeon).", "searches for saddles and their ends with a learned potential, and not DFT (63 atoms): 11 s on one shared H100.", "rev-vdW-DF2 force constants of an adsorbate by finite differences in our DFT code, 2 runs (63 atoms): 268 to 293 s each on 16 vCPUs (AMD EPYC)."]}